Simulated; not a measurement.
{"property": "the formation energy and dipole of a step, from a vicinal face", "crystal": "fcc Ir", "terrace": "(110)", "step": "the step along [1-10]", "vicinal_face": "(7 7 -1)", "PBEsol_sizes_ang": {"terraces' width": 13.42, "step's period": 2.71, "step's height": 1.36}, "series": ["The step along [1-10] on Ir(110), by the terraces' width", "The step along [1-10] between (110) terraces, on the (7 7 -1) faces of fcc crystals, by the crystal"], "method": "Plane-wave PAW DFT in VASP 6.6.1, in r²SCAN+rVV10, PBEsol, RPBE and LDA, with the dataset Ir (made for PBE), a cutoff of 400 eV and 0.3 eV of first-order Methfessel–Paxton smearing, from which the energies are extrapolated to none. In rVV10, b is 11.95. PBEsol relaxed the atoms, keeping their symmetry, until no force passed 0.009 eV/Å, with rough real-space projectors and 24 k-points in the whole zone. Each method's energy is a single point on that structure, stretched to the method's own bulk lattice, on 112 k-points in PBEsol and as dense a mesh in the others. Each slab's energy includes a small correction for the truncation of its Ewald sum. The runs have no spin. There is no spin–orbit, zero-point or thermal term. No reconstruction was tried, though some real faces and edges have one.", "definitions": "A vicinal face is a regular staircase of terraces and steps, each one layer high. The step's energy is the face's energy less that of its terraces, for each period or length of step, so it includes the steps' interaction at this spacing. The terraces' part is read from a straight line through the energies of relaxed flat slabs of 10 to 24 layers, whose single points have 1050 k-points, at as many Ir atoms for the area projected on the terrace. That fit, and the mean that gives the terrace's work function, weight the thicker slabs more. The dipole is the fall in the work function from the flat terrace's, times the face's area for each period of step and the vacuum's permittivity, and is positive with its positive end outward. Each slab was cut from the bulk crystal with a centre of inversion, so that its two faces are alike, and no atom is held. Lengths are in Å, and atoms are listed from the outermost in. Neighbours are those within 3.25 Å as cut. An atom's move and the mean change in its distances to them are from the slab as cut. Its d centre is the mean energy of its filled d states, relative to the Fermi level.", "known_errors": "This method missed our check against 13 measured step energies, some of which are free energies at high temperature. r²SCAN+rVV10's median error was 17% (PBEsol 11%, LDA 14%, RPBE 41%), within our mark of 20%, but only 61% of clearly different pairs came in the right order, where we asked for 80%. Its eight values on Cu, Ag, Pt and Pb were all within 20%, and two on TiN(100) within 31%. On Nb(110) it was five times the measured value, whose surface probably held oxygen. Its dipoles were 28% under the measured one on Cu(111), and 76% under on Pt(111). In PBEsol tests, steps' energies on Cu(111), Cu(100), Ru(0001), Mo(110) and Ir(111) stayed within ±1.5% in slabs 16 to 24 Å thick. Al's were up to 17% higher at 18 Å than at 24 Å with a denser k-mesh and wider smearing, and their dipoles were up to 3.5 times as large, or of the other sign. From 24 to 36 Å, four of Al's then stayed within ±3%, though their dipoles still moved by 10 to 28%. One on Ir(110) varied by ±9% from 18 to 30 Å, one on Pb(100) by ±10% from 18 to 24 Å, and one on Pb(111) by ±13% from 18 to 36 Å. On wide terraces of Cu and Ag, a k-mesh 1.7 times as dense each way moved them by 1 to 3%. Relaxing in each method moved those on Cu, Ru, Mo and TiN(100) by at most 0.5%. None of 13 steps found a lower structure when shaken in a cell twice as long.", "changes_in_PBEsol's_energy_per_period_in_numerical_checks": {"a slab about 18 Å thick in place of 24": "-30 meV (32%)", "a k-mesh about 1.25 times as coarse each way": "-6 meV (6%)", "the two flat slabs of the nearest thicknesses in place of the line through all": "-10 meV (10%)"}, "trial_with_spin": "In r²SCAN+rVV10, on the relaxation's k-mesh and begun with 1 μB on each transition-metal atom, the thinner slab kept up to 0.19 μB on an atom, and changed in energy by -1 meV for each period of step, with its terrace and all that lies beneath.", "vicinal_face's_surface_energy_J_per_m2": {"r²SCAN+rVV10": 3.475, "PBEsol": 3.284, "RPBE": 2.56, "LDA": 3.443}, "vicinal_face's_work_function_eV": {"r²SCAN+rVV10": 5.08, "PBEsol": 5.1, "RPBE": 4.85, "LDA": 5.35}, "change_in_PBEsol's_dipole_on_the_thinner_slab": "+0.010 debye (15%)", "in_PBEsol": {"missing_neighbours_per_period_beyond_the_terraces'": 0.0, "estimate_from_the_terrace's_energy_and_square_roots_of_neighbour_counts_meV_per_period": -42, "fall_in_the_step's_energy_by_relaxation_meV_per_period": 19, "slab": {"face": "(7 7 -1)", "atoms": {"Ir": 62}, "thickness_in_the_terrace's_layers": 17.7, "cell_ang": [[2.712, 0.0, 0.0], [1.356, 13.492, 0.0], [0.0, 0.0, 35.5]], "upper_face's_atoms_that_lack_neighbours": ["Ir at 2.71 8.50 29.34; 7 neighbours; moved by +0.00 +0.05 -0.16; bonds -2.5%; d centre -2.96 eV", "Ir at 2.71 4.65 28.98; 7 neighbours; moved by +0.00 +0.01 -0.14; bonds -2.5%; d centre -2.98 eV", "Ir at 2.71 0.83 28.60; 7 neighbours; moved by +0.00 +0.01 -0.14; bonds -2.4%; d centre -2.96 eV", "Ir at 1.36 10.47 28.28; 9 neighbours; moved by +0.00 -0.03 -0.07; bonds -1.6%; d centre -3.37 eV", "Ir at 1.36 6.67 28.02; 11 neighbours; moved by +0.00 -0.01 +0.06; bonds -0.3%; d centre -3.71 eV", "Ir at 1.36 2.86 27.63; 11 neighbours; moved by +0.00 -0.01 +0.05; bonds -0.5%; d centre -3.75 eV", "Ir at 2.71 12.51 27.26; 11 neighbours; moved by +0.00 -0.02 +0.07; bonds -0.1%; d centre -3.65 eV"]}}, "terrace's_surface_energy_J_per_m2": {"r²SCAN+rVV10": 3.53, "PBEsol": 3.342, "RPBE": 2.619, "LDA": 3.501}, "terrace's_work_function_eV": {"r²SCAN+rVV10": 5.01, "PBEsol": 5.04, "RPBE": 4.78, "LDA": 5.28}, "bulk_lattices_ang": {"r²SCAN+rVV10": {"a": 3.848}, "PBEsol": {"a": 3.835}, "RPBE": {"a": 3.888}, "LDA": {"a": 3.826}}, "doubts": ["Some of these results are doubtful; see the notes after them."], "notes_on_the_results": {"doubts": ["A numerical check moves PBEsol's -94 meV by 30 meV, so the values may be off by about as much.", "The energy is negative in r²SCAN+rVV10, PBEsol, RPBE and LDA, by which the unreconstructed terrace may be unstable against forming steps."]}, "run_times": ["r²SCAN+rVV10 fit of a bulk lattice, in VASP (1 atoms): 113 s on 16 vCPUs (AMD EPYC).", "PBEsol fit of a bulk lattice, in VASP (1 atoms): 34 s on 16 vCPUs (AMD EPYC).", "RPBE fit of a bulk lattice, in VASP (1 atoms): 33 s on 16 vCPUs (AMD EPYC).", "LDA fit of a bulk lattice, in VASP (1 atoms): 56 s on 16 vCPUs (AMD EPYC).", "PBEsol relaxation of a slab, in VASP, 2 runs (46 to 62 atoms): 981 to 2,010 s each on 32 vCPUs (AMD EPYC, Intel Xeon).", "r²SCAN+rVV10 single point of a slab, in VASP, 3 runs (46 to 62 atoms): 464 to 5,974 s each on 32 vCPUs (Intel Xeon).", "PBEsol relaxation of a slab, in VASP, 15 runs (10 to 24 atoms): 464 to 4,107 s each on 16 vCPUs (AMD EPYC, Intel Xeon).", "r²SCAN+rVV10 single point of a slab, in VASP, 19 runs (10 to 24 atoms): 1,045 to 14,156 s each on 16 vCPUs (AMD EPYC, Intel Xeon).", "PBEsol single point of a slab, in VASP, 3 runs (46 to 62 atoms): 1,275 to 2,924 s each on 32 vCPUs (AMD EPYC, Intel Xeon).", "PBEsol single point of a slab, in VASP, 18 runs (10 to 24 atoms): 356 to 4,240 s each on 16 vCPUs (AMD EPYC, Intel Xeon).", "RPBE single point of a slab, in VASP, 2 runs (62 atoms): 2,988 to 3,154 s each on 32 vCPUs (AMD EPYC, Intel Xeon).", "RPBE single point of a slab, in VASP, 16 runs (10 to 24 atoms): 398 to 4,263 s each on 16 vCPUs (AMD EPYC, Intel Xeon).", "LDA single point of a slab, in VASP (62 atoms): 3,021 s on 32 vCPUs (AMD EPYC).", "LDA single point of a slab, in VASP, 18 runs (10 to 24 atoms): 371 to 4,477 s each on 16 vCPUs (AMD EPYC, Intel Xeon)."]}